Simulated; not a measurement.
{"formula": "MgRh2Al2", "space_group": "P4/mbm", "property": "plasma frequency and Fermi velocity", "method": {"name": "r²SCAN", "program": "The DFT code and BoltzTraP2 26.3.1", "known_error": "In our tests on 28 metals, its plasma frequencies missed the measured ones by 13% in the median and were mostly too high, most of all in the magnets Fe and FeSn, at 1.7 and 2.6 times the measured."}, "notes": ["BoltzTraP2 interpolated the bands from 150 irreducible k-points. The sums over the Fermi surface are at 300 K, without spin–orbit coupling. The plasma frequency is Drude's, unscreened. All electrons are taken to have one mean free path λ, which isn't calculated. Correlations that make electrons heavier are left out."], "values": {"plasma_frequency_eV": 5.23, "rms_fermi_velocity_1e5_m_per_s": 7.45, "resistivity_times_mean_free_path_1e-16_ohm_m2": 14.0, "lowest_plasma_frequency_eV": 4.5, "highest_plasma_frequency_eV": 5.56, "resistivity_times_mean_free_path_along_best_axis_1e-16_ohm_m2": 13.1, "resistivity_times_mean_free_path_along_worst_axis_1e-16_ohm_m2": 16.2}, "structure": {"cell": {"a": 7.134, "c": 2.926}, "sites": [["Mg", "2a", 0, 0, 0], ["Rh", "4g", 0.1523, 0.6523, 0], ["Al", "4h", 0.3571, 0.8571, 0.5]], "relaxed_in": "r²SCAN", "starting_structure": "a calculated one from the Alexandria database"}, "ground_state": {"method": "r²SCAN", "program": "dft", "energy_above_hull_meV_per_atom": 76, "magnetic_order": "none"}, "notes_on_the_results": {"notes": ["The plasma frequency is 5.56 eV in the ab plane and 4.50 along c, with a root mean square of 5.23. On their own k-mesh, these sums have 0.28 states per eV and atom at the Fermi level.", "The resistivity times λ is 13.1 × 10⁻¹⁶ Ω m² in the ab plane and 16.2 along c, with a harmonic mean of 14.0."]}, "run_times": {"this_property": ["r²SCAN single point with band energies (10 atoms, 288 k-points, bands at 66 k-points): 18 s on 4 vCPUs (Intel Xeon).", "r²SCAN single point with band energies, 2 runs (10 atoms, 288 k-points): 8 s (bands at 150 k-points) and 9 s (bands at 320 k-points) on 16 vCPUs (AMD EPYC).", "BoltzTraP2, band interpolation and Boltzmann transport, 2 runs (10 atoms, 5 bands): 6 s (150 irreducible k-points) and 9 s (66 irreducible k-points) on 4 vCPUs (AMD EPYC).", "Together these used 6.7 vCPU-minutes."]}}